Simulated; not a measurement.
{"formula": "Mg5ZnO6", "space_group": "C2/m", "property": "orbital make-up of the electronic states", "method": {"name": "r²SCAN, with Löwdin's projections of the states", "program": "our DFT code", "known_error": "In our tests on 61 crystals, our DFT code and VASP agreed within 0.05 eV on a centre and 1 point on a share nine times in ten, but another choice of orbitals often changes a share by 10 to 60% of itself, and typically moves a centre by 0.1 eV, or by 0.3 for an early metal's d and 0.7 for a metal's p."}, "notes": ["Our DFT code projects the states on free atoms' orbitals, made orthogonal by Löwdin's method, and our own script averages over energy, so counts and shares are approximate.", "A shell's centre is the mean energy of the middle 80% of its filled states, over all its element's atoms, and its marks are the means around their 10% and 90% points. Its count includes its share of the bonds, so a formally empty shell has one too.", "What a shell has below the lowest energy that is counted, as in the 2s bands of N, O and F, is left out, so its count can be short.", "In our tests against measurement (in arXiv:1505.05245 and arXiv:2007.11150), r²SCAN put the d states of Zn and Cd 1.6 to 3.2 eV too high.", "Energies are from the valence-band top, and states are counted down to −12 eV, or −17 for Zn 3d. A shell may have gaps between its marks, so its centre is a mean and needn't be a level. Weight in a distant band can pull a mark far out, and the centre too.", "The shares of the highest filled and the lowest empty state are means over any states that are degenerate with them. Those within 0.3 eV can differ, since a flatter band nearby can outweigh that state.", "The remaining notes are on the crystal's structure and ground state.", "The gap in r²SCAN is typically 20 to 30% too narrow, by our tests."], "caution": "Some of these results are doubtful; see the notes after them.", "structure": {"cell": {"a": 5.164, "b": 8.94, "c": 5.163, "beta": 109.51}, "sites": [["Mg", "2a", 0, 0, 0], ["Mg", "4g", 0, 0.3346, 0], ["Mg", "4h", 0, 0.1669, 0.5], ["Zn", "2d", 0, 0.5, 0.5], ["O", "4i", 0.2467, 0, 0.7535], ["O", "8j", 0.2472, 0.1687, 0.2479]], "relaxed_in": "r²SCAN", "starting_structure": "a calculated one from the Alexandria database"}, "values": {"filled_shells": {"Zn 3d": {"electrons_per_atom": 9.9, "centre_eV": -4.39, "lower_mark_eV": -5.1, "upper_mark_eV": -2.0}, "O 2p": {"electrons_per_atom": 5.5, "centre_eV": -2.28, "lower_mark_eV": -4.6, "upper_mark_eV": -0.7}}, "shares_within_0.3_eV_of_the_valence_band_top_percent": {"O 2p": 84, "Zn 3d": 14, "the rest": 2}, "shares_within_0.3_eV_of_the_conduction_band_bottom_percent": {"O 2p": 6, "the rest": 94}, "shares_of_the_highest_filled_state_percent": {"O 2p": 85, "Zn 3d": 14, "the rest": 1}, "shares_of_the_lowest_empty_state_percent": {"O 2p": 3, "the rest": 97}}, "ground_state": {"method": "r²SCAN", "program": "our DFT code", "energy_above_hull_meV_per_atom": 15, "magnetic_order": "none"}, "notes_on_the_results": {"notes": ["The rest of the states lies in shells that aren't named, such as most elements' outer s, or in no orbital, as between the atoms. At the conduction-band bottom it is so large that the named shells are a poor description. Most metals' empty p shells aren't projected on, so their neighbours' counts and shares take in part of that weight."]}, "run_times": {"this_property": ["Our DFT code, r²SCAN single point with density of states (12 atoms, 180 k-points, 2,028-point k-mesh for the density of states): 14 s on 16 vCPUs (AMD EPYC)."]}}